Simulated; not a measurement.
{"formula": "Cd6RhO8", "space_group": "Fm-3m", "property": "optical response and colour of a metal", "method": {"name": "r²SCAN", "program": "dft", "known_error": "In our tests on 21 metals, its reflectance near 633 nm missed the measured one by 4 percentage points in the median, but by 19 to 28 in copper, TiN and AuAl₂, and in an earlier test by 38 in VN."}, "notes": ["The spectrum is that of independent particles, without local fields or spin–orbit coupling. The free electrons' damping isn't calculated, but taken as 0.1 eV. The transitions between bands are smeared by 0.1 eV, and their lifetimes, which would smooth peaks and dips, are left out.", "A reflectance is a flat surface's at normal incidence, and the colour is that of its mirror reflection in daylight. They and ε are means over polarisations. The film is free-standing and has that mean ε, and the sunlight is AM1.5G. The sphere is far smaller than the wavelength, and a value for a range is a mean over photon energy.", "These are the figures of the magnetic order that is given, and can change much with that order. The plasma energy and colour can be far off if the moments are false. Its magnetic order, with its orbitals, has less symmetry than the structure, and so adds to any difference between polarisations. Domains, or warmth, would average that part out.", "The lowest plasmon is taken as the first energy at which ε₁ rises through zero with an ε₂ under 2, or under 5 if that zero is sharp.", "The remaining notes are on the crystal's structure and ground state.", "Without a U, r²SCAN can turn an insulating oxide or halide with moments into a metal.", "r²SCAN can give a metal moments that are too large, or that the real one lacks, and can choose the wrong order."], "caution": "The crystal's structure or ground state is in some doubt; see the notes after the results.", "structure": {"cell": {"a": 9.31}, "sites": [["Cd", "24d", 0, 0.25, 0.25], ["Rh", "4a", 0, 0, 0], ["O", "8c", 0.25, 0.25, 0.25], ["O", "24e", 0.2165, 0, 0]], "relaxed_in": "r²SCAN", "starting_structure": "a calculated one from the Open Quantum Materials Database"}, "values": {"unscreened_plasma_energy_of_free_electrons_eV": 1.0, "polarisation_of_plasmon_and_onset": "in the direction in which the crystal conducts best", "lowest_plasmon_eV": null, "interband_onset_eV": null, "reflectance_percent": {"450 nm": 19, "550 nm": 18, "633 nm": 17, "650 nm": 17}, "permittivity_at_633_nm": {"ε1": 5.6, "ε2": 1.3}, "interband_ε2": {"0.5 eV": 1.8, "0.75 eV": 0.45, "1 eV": 0.24, "1.25 eV": 1.4, "1.5 eV": 1.5, "2 eV": 1.3, "3 eV": 2.0, "5 eV": 5.5}, "colour_CIELAB": {"L*": 50, "a*": -1, "b*": -2, "C*": 2}, "sunlight_absorbed_by_an_opaque_piece_percent": 83, "daylight_through_a_10_nm_film_percent": 80, "width_of_hyperbolic_range_eV": null, "absorption_of_a_small_sphere_in_water_um2_per_um3": {"400 to 700 nm": 4.8, "700 to 1350 nm": 2.1}, "mean_interband_ε2_from_800_to_2500_nm": 0.97}, "ground_state": {"method": "r²SCAN", "program": "dft", "energy_above_hull_meV_per_atom": 30, "magnetic_order": "ferromagnetic"}, "notes_on_the_results": {"notes": ["The free electrons' plasma energy is 1.00 eV (1.0 along b, 1.0 along c and 0.9 along a). The plasmon is given for light polarised in the direction in which the crystal conducts best. That polarisation's ε₁ first rises through zero at 0.50 eV, but with an ε₂ of 2.1 that is too damped to count as a plasmon. With such a loss a zero counts only if its width is under a fifth of its energy, and this one's width is 0.18 eV, which depends on the assumed damping. That polarisation has no plasmon up to 24 eV.", "Up to 8 eV, the mean ε₂ of the transitions between bands has local peaks of 1.8 at 1.4 eV, 7.2 at 4.8 eV and 3.4 at 7.5 eV. For light polarised in the direction in which the crystal conducts best, the ε₂ of the transitions between bands is already over 1 at 0.3 eV, the lowest energy that is looked at, so no onset is given. But it falls under 1 higher up. Counting only energies below 5 eV, it stays there longest from 0.57 eV, and that stretch ends at 1.14 eV.", "At 633 nm, depending on the polarisation, the reflectance runs from 16 to 19%, a contrast of 2 points by the unrounded values.", "Between 0.5 and 5 eV, a small sphere of it in water absorbs with its most prominent peak at 4.96 eV, where its cross-section for each volume is 41 μm² per μm³ and ε is 2.4 + 6.1i for the polarisation that absorbs most. The sphere's plasmon needs ε₁ near −3.5 and a small ε₂.", "From 0.38 eV to 0.50 eV, ε₁ is negative for one polarisation and positive for another. But to count as hyperbolic it has to be larger in size than ε₂ in both, and no such range is 0.05 eV wide. Within that stretch it comes nearest at 0.46 eV, where ε is −1.2 + 2.6i at 42° from c and 1.8 + 3.7i along a.", "The order of its spins splits polarisations that the structure makes alike, so its contrast between polarisations and any hyperbolic range may owe something to that order, and aren't given as values.", "The remaining notes are on the crystal's structure and ground state.", "A distortion to a lower symmetry shifts atoms by up to 0.03 Å, which is averaged out in the structure that is given.", "The ground state leaves out spin–orbit coupling, which is strong on Rh, and can change or remove the moments, and with them the order and any gap."]}, "run_times": {"this_property": ["r²SCAN single point with independent-particle optics (15 atoms, 432 k-points, 162 bands, k·p interpolation between the k-points, spin-polarised): 76 s on 16 vCPUs (Intel Xeon)."]}}